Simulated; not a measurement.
{"formula": "FePt2Cu", "space_group": "Pmmm", "property": "magnetic ground state among collinear orders", "method": {"name": "r²SCAN", "program": "dft", "known_error": "On metals of V to Ni other than oxides and halides in our tests, it told rightly whether a magnet has a net moment or is an antiferromagnet in 82 of 96, made strong magnets' net moments 14% too large on average, and gave moments to 13 of 22 that have no magnetic order. Its competing phases and elements may have used any of our builds. Put on one zero, their energies agreed within 0.13 meV per atom in nine of ten, but about one magnetic run in fifty ended in another state."}, "notes": ["The moments are spins alone, and a site's is that within a sphere whose radius is about 0.4 of its atom's shortest bond.", "The values with spin–orbit coupling rest on a further run, with no atom moved and the spins started along c. All the others leave it out.", "Moments that are too large can reverse the polarisation's sign, as they do in iron.", "r²SCAN puts the magnetic metals Cr, Fe and Co too low in energy beside many of their compounds, so one that has been made can seem unstable, most of all where that element is among its competing phases.", "In our tests r²SCAN made most magnetic metals' net moments too large, a few by over half. A weak moment can be several times too large, and even a large one may not be real."], "caution": "Some of these results are doubtful; see the notes after them.", "structure": {"cell": {"a": 2.77, "b": 3.555, "c": 5.562}, "sites": [["Fe", "1a", 0, 0, 0], ["Pt", "2t", 0.5, 0.5, 0.2511], ["Cu", "1c", 0, 0, 0.5]], "relaxed_in": "r²SCAN", "starting_structure": "a calculated one from the Alexandria database"}, "values": {"magnetic_order": "ferromagnetic", "kind_of_order_is_decided_in_this_method": true, "net_moment_μB_per_formula_unit": 4.04, "magnetisation_T": 0.86, "site_moments_μB": {"Fe": 3.42, "Pt": 0.33, "Cu": 0.06}, "spin_polarisation_at_fermi_level_percent": -40, "with_spin_orbit": {"sizes_of_spin_moments_μB": {"Fe": 3.42, "Pt": 0.33}, "net_spin_moment_μB_per_formula_unit": 4.02}, "without_it_on_the_same_k_points": {"sizes_of_spin_moments_μB": {"Fe": 3.43, "Pt": 0.34}, "net_spin_moment_μB_per_formula_unit": 4.06}, "list_of_orders": [{"order": "parallel spins", "energy_meV_per_magnetic_atom": 0}, {"order": "spins opposed in none of the Fe–Fe pairs at 2.78 Å, none at 3.54 Å and 1/4 at 5.56 Å", "energy_meV_per_magnetic_atom": 28}, {"order": "spins opposed in none of the Fe–Fe pairs at 2.78 Å, none at 3.54 Å and half at 5.56 Å", "energy_meV_per_magnetic_atom": 62}, {"order": "spins opposed in all of the Fe–Fe pairs at 2.78 Å, none at 3.54 Å and none at 5.56 Å", "energy_meV_per_magnetic_atom": 79}]}, "ground_state": {"method": "r²SCAN", "program": "dft", "energy_above_hull_meV_per_atom": 16}, "notes_on_the_results": {"notes": ["By their coarse meshes of k-points, the list's energies can be several meV off.", "The polarisation is averaged over about 0.1 eV, and is negative since it favours the minority spin.", "The crystal lies 16 meV per atom above another structure of this formula, one from OQMD in space group I4/mmm.", "This is the lowest state found from 12 collinear starts. The list's distances and energies, per Fe, are from rougher runs with fewer k-points, on the structure relaxed from parallel spins. With the two compared states relaxed and with the full k-points, the best other state of short period (spins opposed in none of the pairs at 2.78 Å, none at 3.54 Å and half at 5.56 Å) lies 56 meV per Fe higher. An order that turns over less often, as with two layers up and two down, or unevenly, as with one spin in four, lies closer to parallel spins, at +28 meV per Fe with the full k-points, but isn't counted as the best other state. The list leaves out further states, from +84 up."]}}